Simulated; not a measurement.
{"formula": "In4SiS4", "space_group": "Cc", "property": "second-order optical susceptibility", "method": {"name": "r²SCAN perturbation theory to third order, for the electrons at low frequency with the ions held, on the structure from r²SCAN+rVV10", "program": "The DFT code, with our own scripts for the figures over directions", "known_error": "In our tests on CdTe, ZnGeP₂, GaAs and ZnO, whose gaps in r²SCAN are under 1.5 eV, the largest entries were 1.2, 1.2, 1.35 and 3.2 times those measured with infrared light (ZnO's by Zu et al., arXiv:2304.14532), and a smaller entry was far rougher."}, "notes": ["The response has local fields but no excitons, and keeps r²SCAN's own gap, which is about 1.1 eV on its k-mesh, though a mesh can miss the band edges.", "d is half of χ⁽²⁾, in Voigt's notation with x along a, y along b and z normal to both. Symmetry, and Kleinman's at low frequency, gives the entries that aren't listed, and all change sign in the inverted crystal.", "A powder's d is Kurtz and Perry's root mean square over orientations, which ignores phase matching. The largest d is a size, without its sign."], "caution": "The crystal's structure or ground state is in some doubt; see the notes after the results.", "values": {"powder_d_pm_per_V": 20.0, "largest_d_with_pump_and_harmonic_polarised_alike_pm_per_V": 37.5, "light_polarised_for_that_d": "at θ = 9° from z and φ = 0° from x", "d_pm_per_V": {"d33": 35.6, "d11": 26.7, "d32": -8.9, "d31": -8.47, "d13": 8.0, "d12": -2.98}, "refractive_indices_for_light_polarised": {"at θ = 69° from z and φ = 180° from x": 3.122, "at θ = 21° from z and φ = 0° from x": 3.286, "along b": 3.617}, "miller_ratio_pm_per_V": 0.019}, "structure": {"cell": {"a": 13.619, "b": 10.829, "c": 6.843, "beta": 115.15}, "sites": [["In", "4a", 0, 0.1101, 0], ["In", "4a", 0.1755, 0.3877, 0.2787], ["In", "4a", 0.0449, 0.3902, 0.5886], ["In", "4a", 0.2329, 0.1072, 0.4587], ["Si", "4a", 0.3114, 0.2576, 0.9741], ["S", "4a", 0.1522, 0.19, 0.7898], ["S", "4a", 0.3097, 0.4426, 0.0816], ["S", "4a", 0.4018, 0.2462, 0.7841], ["S", "4a", 0.3974, 0.1483, 0.2538]], "relaxed_in": "r²SCAN+rVV10", "starting_structure": "a guess, made by putting other elements into another crystal's structure, and relaxing or resizing it with learned potentials"}, "ground_state": {"method": "r²SCAN+rVV10", "program": "dft", "energy_above_hull_meV_per_atom": 93, "magnetic_order": "none"}, "notes_on_the_results": {"notes": ["Miller's ratio is the powder's d over the cube of the mean linear susceptibility. The run bounds its own numerical error at 0.59 pm/V in an entry of d.", "The remaining notes are on the crystal's structure and ground state.", "The crystal's relaxation moved far from the starting structure.", "At its size, the gap in r²SCAN+rVV10 is typically 20 to 40% too narrow, by our tests, and can be under half the real one."]}, "run_times": {"this_property": ["r²SCAN DFPT Raman tensors and χ⁽²⁾ with their ground state (18 atoms, 36 k-points, 252-point k-mesh for the density and further k-points of its own for the field's response): 15 min on 16 vCPUs (Intel Xeon)."]}}